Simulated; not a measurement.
{"formula": "Ca2GeSiN4", "space_group": "I-4", "property": "point defect", "of": {"defect": "Al on Ge's site"}, "method": {"name": "HSE06 supercell at one k-point, with the atoms held where r²SCAN left them after a search in PBEsol, and corrected for its size", "program": "VASP 6.6.1, with our DFT code for the band gap and the permittivities, and pydefect 0.10.1 for the correction", "known_error": "Only two deep acceptors' levels were checked, which were 0.06 and 0.13 eV deeper than measured; it binds localised holes less deeply than our study in r²SCAN, by up to 2 eV in the widest gaps."}, "notes": ["Charges from +3 to −1 were calculated, in a supercell of 64 atoms whose images lie 10.3 Å apart. There, at one mean-value k-point, away from Γ, VASP relaxed 14 defect structures with PBEsol, and then, with r²SCAN, the best at each charge that the defect held. A relaxation stops, often at its first step in the second functional, once it is predicted to gain under 4 meV more in the first or 8 meV in the second, and that gain is counted. One that runs out of steps may have up to 50 meV left. The size correction (after Kumagai and Oba) uses a static permittivity of 11 to 21 by axis.", "Only the nearest neighbours are listed, so longer bonds may be left out.", "The remaining notes are on the crystal's structure and ground state.", "The gap in r²SCAN is typically 20 to 30% too narrow, by our tests."], "caution": "Some of these results are doubtful; see the notes after them.", "structure": {"cell": {"a": 5.327, "c": 7.068}, "sites": [["Ca", "2a", 0, 0, 0], ["Ca", "2c", 0, 0.5, 0.25], ["Ge", "2b", 0, 0, 0.5], ["Si", "2d", 0, 0.5, 0.75], ["N", "8g", 0.1591, 0.2599, 0.6295]], "relaxed_in": "r²SCAN", "starting_structure": "a calculated one from the Open Quantum Materials Database"}, "values": {"host_band_gap_eV": 5.01, "stable_charges": null, "transition_levels": [{"charges": "+2/0", "above_valence_band_eV": null, "below_conduction_band_eV": null}, {"charges": "0/-1", "above_valence_band_eV": 0.65, "below_conduction_band_eV": 4.36}]}, "ground_state": {"method": "r²SCAN", "program": "our DFT code", "energy_above_hull_meV_per_atom": 16, "magnetic_order": "none"}, "notes_on_the_results": {"notes": ["VASP then ran HSE06 on five of the defect's structures and on the perfect cell, with the atoms held. Those are the states that were stable in r²SCAN or might become so, and the hybrid hasn't tested any other charge. The valence-band top is the perfect cell's highest level, moved by r²SCAN's step from its k-point to the true top, and the gap of 5.0 eV is HSE06's by our DFT code.", "The study in r²SCAN has these doubts. The closed shell at a charge of +1 came out unstable beside a stable open one, from whose structure it wasn't started. So a lower form or spin of it may have been missed, and its energy and levels aren't settled. By this method a hole also traps itself in the perfect crystal, by perhaps 0.23 eV, so no more than the rest of its depth binds it to the defect. The hybrid ran only on its structures, so a level beside a charge of +1 isn't settled here either.", "As the Fermi level rises through the gap, the defect's charge seems to go from +2 to 0, then −1. (+2/0) isn't settled, and came out 0.54 eV above the valence-band top and 4.47 eV below the conduction-band bottom. It takes more than one electron at once (negative U), and there the charge +1 lies 0.41 eV higher. (0/−1) lies 0.65 eV above the valence-band top and 4.36 eV below the conduction-band bottom.", "Counting from the valence-band top, the study from r²SCAN's energies, in the same gap, has (+3/+2) at 0.00 eV; (+2/0) unsettled at 0.34 eV; (0/−1) at 0.89 eV. That study's energy at a charge of 0 isn't plain r²SCAN's, whose self-interaction tends to spread a carrier. The trapped hole's energy is taken from its orbital, as calculated in the same structure without that carrier. Not all of that study's levels are settled.", "At a charge of −1, it has 4 N at 1.87 Å, where Ge had 4 N at 1.86 Å. At a charge of 0, with one unpaired electron and 53% of the atoms' spin on one N, it has 4 N at 1.85 to 1.92 Å, where Ge had 4 N at 1.86 Å. At a charge of +2, with one unpaired electron and 87% of the atoms' spin on two N, it has 4 N at 1.78 to 1.92 Å, where Ge had 4 N at 1.86 Å, and lies 0.3 Å off the site, and 2 N atoms have moved 0.7 to 0.9 Å off their sites, and two N have formed a bond of 1.43 Å.", "At a charge of +3, HSE06 leaves a force of 1.8 eV/Å, net of any in the perfect cell, on an atom of a localised state that misses being stable by 0.05 eV, so that state might gain up to some tenths of an eV by relaxing. With self-interaction taken out, the study in r²SCAN traps a hole 0.89 eV from the valence-band top, at a charge of 0. Methods can differ by half an eV or more on such a carrier, even on one structure.", "HSE06 often makes so wide a gap too narrow, by a few tenths of an eV or, in the widest, by over 2 eV, so levels may lie further from one edge or both than is given, and one just inside the true gap may be missed.", "The remaining notes are on the crystal's structure and ground state.", "The crystal lies 16 meV per atom above another structure of this formula, one from our own calculations in space group Pc."]}, "run_times": {"this_property": ["Our DFT code, r²SCAN single point (8 atoms, 108 k-points): 5 s on 4 vCPUs (AMD EPYC).", "Our DFT code, HSE06 single point with band energies (8 atoms, 4×4×4 k-mesh, bands at 2 k-points): 15 s on 16 vCPUs (AMD EPYC).", "Our DFT code, r²SCAN single point with band energies (8 atoms, 6×6×6 k-mesh, bands at 4 k-points): 7 s on 4 vCPUs (AMD EPYC).", "Our DFT code, r²SCAN DFPT Γ-point phonons, permittivity and Born charges with their ground state (8 atoms, 108 k-points, further k-points of its own for the field's response): 13 s on 16 vCPUs (AMD EPYC).", "pydefect, finite-size charge corrections, 22 runs: 2 s each on 4 vCPUs, summing to 44 s.", "Its runs, timed or not, include those on the perfect crystal, and the semilocal search for the defect's structures."]}}